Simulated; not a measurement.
{"material": "amorphous BaCaO₂ on GaN", "family": "amorphous insulators on GaN and silicon carbide", "design": {"channel": "GaN", "host": "Ca", "guest": "Ba", "share": 0.5, "nitrogen": 0}, "what": "one periodic stack of amorphous BaCaO₂ and GaN(0001), with two interfaces", "formula": "Ba26Ca26Ga120H18N120O61", "method": "Quenched from the melt with the learned potential PET-MAD, and partly relaxed in r²SCAN with the channel's inner planes held. The barriers use this stack's line-up, HSE06 edges for the channel, and dielectric-dependent PBE0 edges for the vibrating glass. The channel is two mirrored halves, whose backs are capped with hydrogen and face each other across a gap.", "check_against_measurements": {"summary": "Barriers for holes were compared with 18 photoemission values from three groups, mostly of simple oxides on GaN. A change of insulator within one group's values was 0.63 eV off, against 1.03 eV for predicting no change, but among the metal oxides alone it was hardly better than predicting no change. Barriers for electrons failed the same check (1.6 eV off, no better than no change), and oxynitrides, the interface's own dipole and the other properties are unchecked.", "properties": {"barrier for holes": {"bar": "missed, with an error in a change of 0.63 eV, where 0.5 was allowed and predicting no change gives 1.03", "least_change_taken_as_resolved": "0.65 eV"}}, "failed": {"barrier for electrons": "an error in a change of 1.63 eV, against a bar of 0.50 and 1.60 for predicting no change"}}, "known_limit": "Against 12 measured cases on GaN and SiC, ten of this method's conduction edges were within about 0.8 eV, as often high as low. MgO's was about 3 eV too low, and that of an oxide of Al and Ti 1.5 eV too high. So a change in the barrier for electrons between insulators was no better than predicting none.", "caveats": ["By our own rule, a cell is partly crystallised if its cations' strongest Bragg peak is over half a perfect crystal's. Glassy ones have 0.15 to 0.4 of it, and some lie between.", "The hybrid's gaps of these glasses can miss those of real films by about 2 eV either way. Silica's is 9.9 eV against a measured 8.9 (Afanas'ev and Stesmans, 2000), and MgO's barriers on GaN are 2.3 eV for holes and 0.1 for electrons, against a measured 1.2 and 2.8 (Supardan and colleagues, 2019)."], "quench_ps": 13.8, "partly_crystallised": false, "strongest_bragg_peak_of_the_cations": 0.203, "barriers_ev": {"electrons": 1.194, "holes": -0.291}, "r2scan_gap_at_one_k_point_ev": 1.215, "largest_force_left_ev_angstrom": 0.095, "structure_from_learned_potential": {"lattice_angstrom": [[9.567, 5.524, 0.0], [-9.567, 5.524, 0.0], [0.0, 0.0, 52.15]], "sites_fractional": [["Ga", 0.9964, 0.4965, 0.5253], ["Ga", 0.1739, 0.8288, 0.5402], ["Ga", 0.9926, 0.9969, 0.5386], ["Ga", 0.1695, 0.3479, 0.5371], ["Ga", 0.3357, 0.6673, 0.531], ["Ga", 0.314, 0.1561, 0.5384], ["Ga", 0.5063, 0.4925, 0.5389], ["Ga", 0.6566, 0.8256, 0.5412], ["Ga", 0.503, 0.0138, 0.5394], ["Ga", 0.6734, 0.335, 0.5396], ["Ga", 0.8445, 0.674, 0.5408], ["Ga", 0.8342, 0.1625, 0.5409], ["N", 0.1672, 0.6635, 0.5237], ["N", 0.3307, 0.9978, 0.526], ["N", 0.157, 0.1716, 0.5258], ["N", 0.3444, 0.5043, 0.5249], ["N", 0.4983, 0.84, 0.5264], ["N", 0.4967, 0.3214, 0.5266], ["N", 0.6712, 0.6658, 0.5277], ["N", 0.8228, 0.9924, 0.5266], ["N", 0.6743, 0.1709, 0.5262], ["N", 0.8323, 0.5042, 0.525], ["N", 0.0092, 0.8364, 0.5267], ["N", 0.9957, 0.3287, 0.5242], ["Ga", 0.169, 0.6705, 0.4858], ["Ga", 0.3334, 0.0001, 0.4887], ["Ga", 0.1653, 0.1661, 0.4884], ["Ga", 0.3352, 0.4986, 0.4872], ["Ga", 0.5035, 0.8376, 0.4881], ["Ga", 0.4991, 0.3307, 0.489], ["Ga", 0.6676, 0.6674, 0.4895], ["Ga", 0.8317, 0.9988, 0.4892], ["Ga", 0.6684, 0.1677, 0.489], ["Ga", 0.8275, 0.5005, 0.4871], ["Ga", 0.0012, 0.8338, 0.4891], ["Ga", 0.9988, 0.3273, 0.4867], ["N", 0.0, 0.5, 0.4759], ["N", 0.1667, 0.8333, 0.4759], ["N", 0.0, 0.0, 0.4759], ["N", 0.1667, 0.3333, 0.4759], ["N", 0.3333, 0.6667, 0.4759], ["N", 0.3333, 0.1667, 0.4759], ["N", 0.5, 0.5, 0.4759], ["N", 0.6667, 0.8333, 0.4759], ["N", 0.5, 0.0, 0.4759], ["N", 0.6667, 0.3333, 0.4759], ["N", 0.8333, 0.6667, 0.4759], ["N", 0.8333, 0.1667, 0.4759], ["Ga", 0.0, 0.5, 0.4384], ["Ga", 0.1667, 0.8333, 0.4384], ["Ga", 0.0, 0.0, 0.4384], ["Ga", 0.1667, 0.3333, 0.4384], ["Ga", 0.3333, 0.6667, 0.4384], ["Ga", 0.3333, 0.1667, 0.4384], ["Ga", 0.5, 0.5, 0.4384], ["Ga", 0.6667, 0.8333, 0.4384], ["Ga", 0.5, 0.0, 0.4384], ["Ga", 0.6667, 0.3333, 0.4384], ["Ga", 0.8333, 0.6667, 0.4384], ["Ga", 0.8333, 0.1667, 0.4384], ["N", 0.1667, 0.6667, 0.4261], ["N", 0.3333, 1.0, 0.4261], ["N", 0.1667, 0.1667, 0.4261], ["N", 0.3333, 0.5, 0.4261], ["N", 0.5, 0.8333, 0.4261], ["N", 0.5, 0.3333, 0.4261], ["N", 0.6667, 0.6667, 0.4261], ["N", 0.8333, 1.0, 0.4261], ["N", 0.6667, 0.1667, 0.4261], ["N", 0.8333, 0.5, 0.4261], ["N", 0.0, 0.8333, 0.4261], ["N", 1.0, 0.3333, 0.4261], ["Ga", 0.1667, 0.6667, 0.3886], ["Ga", 0.3333, 1.0, 0.3886], ["Ga", 0.1667, 0.1667, 0.3886], ["Ga", 0.3333, 0.5, 0.3886], ["Ga", 0.5, 0.8333, 0.3886], ["Ga", 0.5, 0.3333, 0.3886], ["Ga", 0.6667, 0.6667, 0.3886], ["Ga", 0.8333, 1.0, 0.3886], ["Ga", 0.6667, 0.1667, 0.3886], ["Ga", 0.8333, 0.5, 0.3886], ["Ga", 0.0, 0.8333, 0.3886], ["Ga", 1.0, 0.3333, 0.3886], ["N", 0.0, 0.5, 0.3763], ["N", 0.1667, 0.8333, 0.3763], ["N", 0.0, 0.0, 0.3763], ["N", 0.1667, 0.3333, 0.3763], ["N", 0.3333, 0.6667, 0.3763], ["N", 0.3333, 0.1667, 0.3763], ["N", 0.5, 0.5, 0.3763], ["N", 0.6667, 0.8333, 0.3763], ["N", 0.5, 0.0, 0.3763], ["N", 0.6667, 0.3333, 0.3763], ["N", 0.8333, 0.6667, 0.3763], ["N", 0.8333, 0.1667, 0.3763], ["Ga", 0.0, 0.5, 0.3388], ["Ga", 0.1667, 0.8333, 0.3388], ["Ga", 0.0, 0.0, 0.3388], ["Ga", 0.1667, 0.3333, 0.3388], ["Ga", 0.3333, 0.6667, 0.3388], ["Ga", 0.3333, 0.1667, 0.3388], ["Ga", 0.5, 0.5, 0.3388], ["Ga", 0.6667, 0.8333, 0.3388], ["Ga", 0.5, 0.0, 0.3388], ["Ga", 0.6667, 0.3333, 0.3388], ["Ga", 0.8333, 0.6667, 0.3388], ["Ga", 0.8333, 0.1667, 0.3388], ["N", 0.1667, 0.6667, 0.3265], ["N", 0.3333, 1.0, 0.3265], ["N", 0.1667, 0.1667, 0.3265], ["N", 0.3333, 0.5, 0.3265], ["N", 0.5, 0.8333, 0.3265], ["N", 0.5, 0.3333, 0.3265], ["N", 0.6667, 0.6667, 0.3265], ["N", 0.8333, 1.0, 0.3265], ["N", 0.6667, 0.1667, 0.3265], ["N", 0.8333, 0.5, 0.3265], ["N", 0.0, 0.8333, 0.3265], ["N", 1.0, 0.3333, 0.3265], ["H", 0.3333, 1.0, 0.307], ["H", 0.1667, 0.1667, 0.307], ["H", 0.3333, 0.5, 0.307], ["H", 0.5, 0.8333, 0.307], ["H", 0.6667, 0.6667, 0.307], ["H", 0.6667, 0.1667, 0.307], ["H", 0.8333, 0.5, 0.307], ["H", 0.0, 0.8333, 0.307], ["H", 1.0, 0.3333, 0.307], ["Ga", 0.9891, 0.4905, 0.9988], ["Ga", 0.1716, 0.8301, 0.9983], ["Ga", 0.9998, 0.0004, 0.0061], ["Ga", 0.1665, 0.3404, 0.9968], ["Ga", 0.331, 0.6657, 0.0097], ["Ga", 0.3342, 0.1685, 0.9992], ["Ga", 0.5042, 0.5045, 0.9966], ["Ga", 0.6633, 0.831, 0.9981], ["Ga", 0.5017, 0.0059, 0.9977], ["Ga", 0.6678, 0.3342, 0.0097], ["Ga", 0.8328, 0.6666, 0.999], ["Ga", 0.839, 0.1654, 0.9983], ["N", 0.1586, 0.6593, 0.0126], ["N", 0.3335, 0.0006, 0.0116], ["N", 0.167, 0.1719, 0.0112], ["N", 0.3365, 0.4994, 0.0122], ["N", 0.4985, 0.8378, 0.0123], ["N", 0.4994, 0.3361, 0.0123], ["N", 0.6669, 0.6677, 0.0117], ["N", 0.8299, 0.9952, 0.0127], ["N", 0.6706, 0.1662, 0.0124], ["N", 0.8335, 0.5035, 0.014], ["N", 0.0051, 0.8338, 0.0115], ["N", 0.0006, 0.3324, 0.0122], ["Ga", 0.1626, 0.6657, 0.0506], ["Ga", 0.3336, 0.9999, 0.049], ["Ga", 0.168, 0.1692, 0.0497], ["Ga", 0.3338, 0.4965, 0.0502], ["Ga", 0.5031, 0.8369, 0.0503], ["Ga", 0.4974, 0.3342, 0.0504], ["Ga", 0.6664, 0.6666, 0.0489], ["Ga", 0.8314, 0.9993, 0.0502], ["Ga", 0.6674, 0.1637, 0.0504], ["Ga", 0.8362, 0.5031, 0.0511], ["Ga", 0.0006, 0.8319, 0.0499], ["Ga", 0.0004, 0.3332, 0.0491], ["N", 0.0, 0.5, 0.0621], ["N", 0.1667, 0.8333, 0.0621], ["N", 0.0, 0.0, 0.0621], ["N", 0.1667, 0.3333, 0.0621], ["N", 0.3333, 0.6667, 0.0621], ["N", 0.3333, 0.1667, 0.0621], ["N", 0.5, 0.5, 0.0621], ["N", 0.6667, 0.8333, 0.0621], ["N", 0.5, 0.0, 0.0621], ["N", 0.6667, 0.3333, 0.0621], ["N", 0.8333, 0.6667, 0.0621], ["N", 0.8333, 0.1667, 0.0621], ["Ga", 0.0, 0.5, 0.0996], ["Ga", 0.1667, 0.8333, 0.0996], ["Ga", 0.0, 0.0, 0.0996], ["Ga", 0.1667, 0.3333, 0.0996], ["Ga", 0.3333, 0.6667, 0.0996], ["Ga", 0.3333, 0.1667, 0.0996], ["Ga", 0.5, 0.5, 0.0996], ["Ga", 0.6667, 0.8333, 0.0996], ["Ga", 0.5, 0.0, 0.0996], ["Ga", 0.6667, 0.3333, 0.0996], ["Ga", 0.8333, 0.6667, 0.0996], ["Ga", 0.8333, 0.1667, 0.0996], ["N", 0.1667, 0.6667, 0.1119], ["N", 0.3333, 1.0, 0.1119], ["N", 0.1667, 0.1667, 0.1119], ["N", 0.3333, 0.5, 0.1119], ["N", 0.5, 0.8333, 0.1119], ["N", 0.5, 0.3333, 0.1119], ["N", 0.6667, 0.6667, 0.1119], ["N", 0.8333, 1.0, 0.1119], ["N", 0.6667, 0.1667, 0.1119], ["N", 0.8333, 0.5, 0.1119], ["N", 0.0, 0.8333, 0.1119], ["N", 1.0, 0.3333, 0.1119], ["Ga", 0.1667, 0.6667, 0.1494], ["Ga", 0.3333, 1.0, 0.1494], ["Ga", 0.1667, 0.1667, 0.1494], ["Ga", 0.3333, 0.5, 0.1494], ["Ga", 0.5, 0.8333, 0.1494], ["Ga", 0.5, 0.3333, 0.1494], ["Ga", 0.6667, 0.6667, 0.1494], ["Ga", 0.8333, 1.0, 0.1494], ["Ga", 0.6667, 0.1667, 0.1494], ["Ga", 0.8333, 0.5, 0.1494], ["Ga", 0.0, 0.8333, 0.1494], ["Ga", 1.0, 0.3333, 0.1494], ["N", 0.0, 0.5, 0.1617], ["N", 0.1667, 0.8333, 0.1617], ["N", 0.0, 0.0, 0.1617], ["N", 0.1667, 0.3333, 0.1617], ["N", 0.3333, 0.6667, 0.1617], ["N", 0.3333, 0.1667, 0.1617], ["N", 0.5, 0.5, 0.1617], ["N", 0.6667, 0.8333, 0.1617], ["N", 0.5, 0.0, 0.1617], ["N", 0.6667, 0.3333, 0.1617], ["N", 0.8333, 0.6667, 0.1617], ["N", 0.8333, 0.1667, 0.1617], ["Ga", 0.0, 0.5, 0.1992], ["Ga", 0.1667, 0.8333, 0.1992], ["Ga", 0.0, 0.0, 0.1992], ["Ga", 0.1667, 0.3333, 0.1992], ["Ga", 0.3333, 0.6667, 0.1992], ["Ga", 0.3333, 0.1667, 0.1992], ["Ga", 0.5, 0.5, 0.1992], ["Ga", 0.6667, 0.8333, 0.1992], ["Ga", 0.5, 0.0, 0.1992], ["Ga", 0.6667, 0.3333, 0.1992], ["Ga", 0.8333, 0.6667, 0.1992], ["Ga", 0.8333, 0.1667, 0.1992], ["N", 0.1667, 0.6667, 0.2115], ["N", 0.3333, 1.0, 0.2115], ["N", 0.1667, 0.1667, 0.2115], ["N", 0.3333, 0.5, 0.2115], ["N", 0.5, 0.8333, 0.2115], ["N", 0.5, 0.3333, 0.2115], ["N", 0.6667, 0.6667, 0.2115], ["N", 0.8333, 1.0, 0.2115], ["N", 0.6667, 0.1667, 0.2115], ["N", 0.8333, 0.5, 0.2115], ["N", 0.0, 0.8333, 0.2115], ["N", 1.0, 0.3333, 0.2115], ["H", 0.3333, 1.0, 0.231], ["H", 0.1667, 0.1667, 0.231], ["H", 0.3333, 0.5, 0.231], ["H", 0.5, 0.8333, 0.231], ["H", 0.6667, 0.6667, 0.231], ["H", 0.6667, 0.1667, 0.231], ["H", 0.8333, 0.5, 0.231], ["H", 0.0, 0.8333, 0.231], ["H", 1.0, 0.3333, 0.231], ["O", 0.9198, 0.3902, 0.6259], ["Ca", 0.3232, 0.0523, 0.823], ["O", 0.9055, 0.9323, 0.6338], ["O", 0.9664, 0.1137, 0.8737], ["Ca", 0.4495, 0.258, 0.8789], ["O", 0.0644, 0.2275, 0.7386], ["Ba", 0.0643, 0.9523, 0.8815], ["O", 0.3657, 0.9325, 0.7936], ["Ca", 0.4054, 0.311, 0.6449], ["O", 0.0158, 0.6523, 0.7753], ["O", 0.1304, 0.554, 0.9144], ["O", 0.9623, 0.9821, 0.5731], ["Ba", 0.9259, 0.0881, 0.8261], ["O", 0.3982, 0.9338, 0.6832], ["O", 0.6588, 0.0049, 0.627], ["Ba", 0.2483, 0.68, 0.6969], ["Ca", 0.2177, 0.2717, 0.7695], ["O", 0.534, 0.2214, 0.6268], ["Ba", 0.7092, 0.6932, 0.9327], ["Ba", 0.5555, 0.6907, 0.6642], ["O", 0.5186, 0.0596, 0.5736], ["O", 0.8664, 0.1778, 0.5757], ["O", 0.2336, 0.4718, 0.7862], ["Ba", 0.36, 0.6718, 0.9474], ["O", 0.6748, 0.882, 0.78], ["Ba", 0.4619, 0.6385, 0.7568], ["Ca", 0.9069, 0.6372, 0.733], ["Ca", 0.539, 0.0695, 0.6542], ["Ba", 0.9359, 0.848, 0.6801], ["O", 0.4154, 0.8666, 0.7387], ["O", 0.5756, 0.5279, 0.6325], ["O", 0.1986, 0.8056, 0.9644], ["O", 0.8263, 0.554, 0.8366], ["Ba", 0.3391, 0.0724, 0.7146], ["O", 0.71, 0.3628, 0.5746], ["Ba", 0.7665, 0.4175, 0.6624], ["O", 0.5305, 0.1694, 0.8492], ["O", 0.5196, 0.0369, 0.9632], ["Ca", 0.3226, 0.4048, 0.8221], ["O", 0.6025, 0.4366, 0.9067], ["O", 0.7222, 0.1814, 0.6797], ["O", 0.259, 0.125, 0.5725], ["Ba", 0.0785, 0.895, 0.5997], ["O", 0.0524, 0.2655, 0.6783], ["Ba", 0.3241, 0.3243, 0.9314], ["O", 0.5157, 0.8175, 0.9095], ["Ca", 0.4726, 0.2339, 0.5866], ["O", 0.1793, 0.8687, 0.8481], ["Ca", 0.8455, 0.0799, 0.6587], ["Ca", 0.5886, 0.0395, 0.769], ["Ba", 0.6587, 0.3301, 0.9463], ["O", 0.2272, 0.3048, 0.6226], ["O", 0.3968, 0.311, 0.7437], ["O", 0.2016, 0.7828, 0.573], ["Ca", 0.5698, 0.384, 0.7724], ["Ca", 0.5611, 0.4786, 0.7135], ["O", 0.3437, 0.1801, 0.9648], ["Ba", 0.8353, 0.4991, 0.883], ["Ca", 0.2367, 0.326, 0.7063], ["O", 0.9365, 0.7239, 0.9071], ["Ba", 0.9976, 0.4989, 0.5841], ["O", 0.5269, 0.5096, 0.8028], ["O", 0.8536, 0.1463, 0.9647], ["O", 0.3097, 0.6335, 0.8516], ["O", 0.8458, 0.6623, 0.9649], ["O", 0.3016, 0.0885, 0.9066], ["Ba", 0.5345, 0.6449, 0.8717], ["Ba", 0.7155, 0.0838, 0.8743], ["Ca", 0.5992, 0.9826, 0.7075], ["Ca", 0.9822, 0.3337, 0.94], ["O", 0.7558, 0.9181, 0.6919], ["O", 0.9934, 0.4963, 0.7199], ["O", 0.2008, 0.173, 0.8092], ["Ca", 0.7228, 0.205, 0.6026], ["Ca", 0.7183, 0.3203, 0.8253], ["Ba", 0.1141, 0.3815, 0.8735], ["O", 0.9339, 0.46, 0.9655], ["Ba", 0.8605, 0.9704, 0.7425], ["O", 0.6826, 0.2703, 0.7841], ["Ba", 0.4246, 0.8561, 0.6005], ["O", 0.1743, 0.4113, 0.5699], ["O", 0.4082, 0.2895, 0.6866], ["Ba", 0.9679, 0.3964, 0.7663], ["O", 0.8986, 0.2966, 0.8402], ["Ca", 0.9111, 0.2694, 0.7093], ["O", 0.7741, 0.6036, 0.6924], ["O", 0.6806, 0.8634, 0.8442], ["Ba", 0.0821, 0.6431, 0.8218], ["Ba", 0.2851, 0.789, 0.8839], ["O", 0.4087, 0.5653, 0.7078], ["O", 0.6925, 0.5862, 0.7509], ["Ba", 0.7682, 0.6905, 0.802], ["Ca", 0.1215, 0.4032, 0.6445], ["O", 0.5991, 0.7931, 0.5753], ["Ca", 0.1022, 0.2039, 0.5881], ["O", 0.344, 0.3789, 0.8666], ["O", 0.769, 0.234, 0.916], ["Ca", 0.0154, 0.656, 0.941], ["O", 0.0886, 0.8653, 0.7249], ["O", 0.5053, 0.4552, 0.573], ["O", 0.3099, 0.6234, 0.6448], ["O", 0.8839, 0.6764, 0.5753], ["Ba", 0.4764, 0.7976, 0.815], ["Ca", 0.326, 0.0056, 0.9434], ["Ca", 0.2178, 0.829, 0.7605], ["Ca", 0.7842, 0.9434, 0.5992], ["O", 0.6325, 0.8243, 0.9642], ["O", 0.1812, 0.3809, 0.9629], ["Ca", 0.6731, 0.0107, 0.94], ["Ba", 0.3838, 0.5395, 0.6011], ["O", 0.504, 0.5052, 0.962], ["Ca", 0.6936, 0.54, 0.5967], ["O", 0.7479, 0.1159, 0.7377]]}, "structure_after_r2scan": {"lattice_angstrom": [[9.567, 5.524, 0.0], [-9.567, 5.524, 0.0], [0.0, 0.0, 52.15]], "sites_fractional": [["Ga", 0.9964, 0.4968, 0.5262], ["Ga", 0.1736, 0.8294, 0.5402], ["Ga", 0.9925, 0.997, 0.5389], ["Ga", 0.169, 0.3455, 0.5376], ["Ga", 0.3358, 0.6675, 0.532], ["Ga", 0.3128, 0.1554, 0.5387], ["Ga", 0.5075, 0.4926, 0.5393], ["Ga", 0.6562, 0.8269, 0.5411], ["Ga", 0.5027, 0.013, 0.5401], ["Ga", 0.6739, 0.3346, 0.5392], ["Ga", 0.8421, 0.6731, 0.5414], ["Ga", 0.8342, 0.1629, 0.541], ["N", 0.1674, 0.6637, 0.5237], ["N", 0.3306, 0.9982, 0.526], ["N", 0.1567, 0.1707, 0.5257], ["N", 0.3442, 0.5039, 0.5253], ["N", 0.4976, 0.8401, 0.5262], ["N", 0.4963, 0.321, 0.5266], ["N", 0.6707, 0.6664, 0.5276], ["N", 0.8235, 0.9932, 0.5265], ["N", 0.6738, 0.1698, 0.5261], ["N", 0.8327, 0.505, 0.5248], ["N", 0.0079, 0.8356, 0.5269], ["N", 0.9963, 0.3292, 0.5243], ["Ga", 0.169, 0.6703, 0.4862], ["Ga", 0.3336, 0.0002, 0.489], ["Ga", 0.1652, 0.1661, 0.4886], ["Ga", 0.3355, 0.499, 0.4877], ["Ga", 0.503, 0.8374, 0.4884], ["Ga", 0.4989, 0.3305, 0.4893], ["Ga", 0.6676, 0.6675, 0.4898], ["Ga", 0.8316, 0.9989, 0.4894], ["Ga", 0.6681, 0.1671, 0.4892], ["Ga", 0.828, 0.5008, 0.4874], ["Ga", 0.001, 0.8337, 0.4895], ["Ga", 0.9988, 0.3277, 0.4871], ["N", 0.0, 0.5, 0.4759], ["N", 0.1667, 0.8333, 0.4759], ["N", 0.0, 0.0, 0.4759], ["N", 0.1667, 0.3333, 0.4759], ["N", 0.3333, 0.6667, 0.4759], ["N", 0.3333, 0.1667, 0.4759], ["N", 0.5, 0.5, 0.4759], ["N", 0.6667, 0.8333, 0.4759], ["N", 0.5, 0.0, 0.4759], ["N", 0.6667, 0.3333, 0.4759], ["N", 0.8333, 0.6667, 0.4759], ["N", 0.8333, 0.1667, 0.4759], ["Ga", 0.0, 0.5, 0.4384], ["Ga", 0.1667, 0.8333, 0.4384], ["Ga", 0.0, 0.0, 0.4384], ["Ga", 0.1667, 0.3333, 0.4384], ["Ga", 0.3333, 0.6667, 0.4384], ["Ga", 0.3333, 0.1667, 0.4384], ["Ga", 0.5, 0.5, 0.4384], ["Ga", 0.6667, 0.8333, 0.4384], ["Ga", 0.5, 0.0, 0.4384], ["Ga", 0.6667, 0.3333, 0.4384], ["Ga", 0.8333, 0.6667, 0.4384], ["Ga", 0.8333, 0.1667, 0.4384], ["N", 0.1667, 0.6667, 0.4261], ["N", 0.3333, 1.0, 0.4261], ["N", 0.1667, 0.1667, 0.4261], ["N", 0.3333, 0.5, 0.4261], ["N", 0.5, 0.8333, 0.4261], ["N", 0.5, 0.3333, 0.4261], ["N", 0.6667, 0.6667, 0.4261], ["N", 0.8333, 1.0, 0.4261], ["N", 0.6667, 0.1667, 0.4261], ["N", 0.8333, 0.5, 0.4261], ["N", 0.0, 0.8333, 0.4261], ["N", 1.0, 0.3333, 0.4261], ["Ga", 0.1667, 0.6667, 0.3886], ["Ga", 0.3333, 1.0, 0.3886], ["Ga", 0.1667, 0.1667, 0.3886], ["Ga", 0.3333, 0.5, 0.3886], ["Ga", 0.5, 0.8333, 0.3886], ["Ga", 0.5, 0.3333, 0.3886], ["Ga", 0.6667, 0.6667, 0.3886], ["Ga", 0.8333, 1.0, 0.3886], ["Ga", 0.6667, 0.1667, 0.3886], ["Ga", 0.8333, 0.5, 0.3886], ["Ga", 0.0, 0.8333, 0.3886], ["Ga", 1.0, 0.3333, 0.3886], ["N", 0.0, 0.5, 0.3763], ["N", 0.1667, 0.8333, 0.3763], ["N", 0.0, 0.0, 0.3763], ["N", 0.1667, 0.3333, 0.3763], ["N", 0.3333, 0.6667, 0.3763], ["N", 0.3333, 0.1667, 0.3763], ["N", 0.5, 0.5, 0.3763], ["N", 0.6667, 0.8333, 0.3763], ["N", 0.5, 0.0, 0.3763], ["N", 0.6667, 0.3333, 0.3763], ["N", 0.8333, 0.6667, 0.3763], ["N", 0.8333, 0.1667, 0.3763], ["Ga", 0.0, 0.5, 0.3388], ["Ga", 0.1667, 0.8333, 0.3388], ["Ga", 0.0, 0.0, 0.3388], ["Ga", 0.1667, 0.3333, 0.3388], ["Ga", 0.3333, 0.6667, 0.3388], ["Ga", 0.3333, 0.1667, 0.3388], ["Ga", 0.5, 0.5, 0.3388], ["Ga", 0.6667, 0.8333, 0.3388], ["Ga", 0.5, 0.0, 0.3388], ["Ga", 0.6667, 0.3333, 0.3388], ["Ga", 0.8333, 0.6667, 0.3388], ["Ga", 0.8333, 0.1667, 0.3388], ["N", 0.1667, 0.6667, 0.3265], ["N", 0.3333, 1.0, 0.3265], ["N", 0.1667, 0.1667, 0.3265], ["N", 0.3333, 0.5, 0.3265], ["N", 0.5, 0.8333, 0.3265], ["N", 0.5, 0.3333, 0.3265], ["N", 0.6667, 0.6667, 0.3265], ["N", 0.8333, 1.0, 0.3265], ["N", 0.6667, 0.1667, 0.3265], ["N", 0.8333, 0.5, 0.3265], ["N", 0.0, 0.8333, 0.3265], ["N", 1.0, 0.3333, 0.3265], ["H", 0.3333, 1.0, 0.307], ["H", 0.1667, 0.1667, 0.307], ["H", 0.3333, 0.5, 0.307], ["H", 0.5, 0.8333, 0.307], ["H", 0.6667, 0.6667, 0.307], ["H", 0.6667, 0.1667, 0.307], ["H", 0.8333, 0.5, 0.307], ["H", 0.0, 0.8333, 0.307], ["H", 1.0, 0.3333, 0.307], ["Ga", 0.9896, 0.4909, 0.9985], ["Ga", 0.1721, 0.8314, 0.998], ["Ga", 0.9998, 0.0014, 0.0054], ["Ga", 0.1665, 0.3407, 0.9965], ["Ga", 0.3313, 0.6659, 0.0086], ["Ga", 0.3338, 0.1684, 0.9987], ["Ga", 0.5043, 0.5048, 0.9962], ["Ga", 0.6639, 0.8312, 0.9979], ["Ga", 0.5019, 0.0061, 0.9976], ["Ga", 0.6688, 0.3344, 0.0087], ["Ga", 0.8326, 0.667, 0.9984], ["Ga", 0.8404, 0.1657, 0.9981], ["N", 0.1594, 0.6602, 0.0124], ["N", 0.3341, 0.0011, 0.0117], ["N", 0.1671, 0.1722, 0.0112], ["N", 0.3369, 0.5, 0.0121], ["N", 0.4987, 0.8379, 0.0122], ["N", 0.5001, 0.336, 0.0121], ["N", 0.6671, 0.6677, 0.0117], ["N", 0.8301, 0.9953, 0.0128], ["N", 0.6716, 0.1666, 0.0122], ["N", 0.8338, 0.504, 0.0138], ["N", 0.0052, 0.8348, 0.0113], ["N", 0.0011, 0.333, 0.0122], ["Ga", 0.1629, 0.6657, 0.0501], ["Ga", 0.3336, 0.0, 0.0488], ["Ga", 0.1679, 0.1692, 0.0494], ["Ga", 0.3339, 0.4969, 0.0498], ["Ga", 0.5027, 0.8366, 0.0499], ["Ga", 0.4977, 0.3342, 0.0499], ["Ga", 0.6665, 0.6666, 0.0486], ["Ga", 0.8314, 0.9992, 0.0499], ["Ga", 0.6676, 0.1641, 0.05], ["Ga", 0.8358, 0.503, 0.0507], ["Ga", 0.0006, 0.8321, 0.0495], ["Ga", 0.0005, 0.3333, 0.0489], ["N", 0.0, 0.5, 0.0621], ["N", 0.1667, 0.8333, 0.0621], ["N", 0.0, 0.0, 0.0621], ["N", 0.1667, 0.3333, 0.0621], ["N", 0.3333, 0.6667, 0.0621], ["N", 0.3333, 0.1667, 0.0621], ["N", 0.5, 0.5, 0.0621], ["N", 0.6667, 0.8333, 0.0621], ["N", 0.5, 0.0, 0.0621], ["N", 0.6667, 0.3333, 0.0621], ["N", 0.8333, 0.6667, 0.0621], ["N", 0.8333, 0.1667, 0.0621], ["Ga", 0.0, 0.5, 0.0996], ["Ga", 0.1667, 0.8333, 0.0996], ["Ga", 0.0, 0.0, 0.0996], ["Ga", 0.1667, 0.3333, 0.0996], ["Ga", 0.3333, 0.6667, 0.0996], ["Ga", 0.3333, 0.1667, 0.0996], ["Ga", 0.5, 0.5, 0.0996], ["Ga", 0.6667, 0.8333, 0.0996], ["Ga", 0.5, 0.0, 0.0996], ["Ga", 0.6667, 0.3333, 0.0996], ["Ga", 0.8333, 0.6667, 0.0996], ["Ga", 0.8333, 0.1667, 0.0996], ["N", 0.1667, 0.6667, 0.1119], ["N", 0.3333, 1.0, 0.1119], ["N", 0.1667, 0.1667, 0.1119], ["N", 0.3333, 0.5, 0.1119], ["N", 0.5, 0.8333, 0.1119], ["N", 0.5, 0.3333, 0.1119], ["N", 0.6667, 0.6667, 0.1119], ["N", 0.8333, 1.0, 0.1119], ["N", 0.6667, 0.1667, 0.1119], ["N", 0.8333, 0.5, 0.1119], ["N", 0.0, 0.8333, 0.1119], ["N", 1.0, 0.3333, 0.1119], ["Ga", 0.1667, 0.6667, 0.1494], ["Ga", 0.3333, 1.0, 0.1494], ["Ga", 0.1667, 0.1667, 0.1494], ["Ga", 0.3333, 0.5, 0.1494], ["Ga", 0.5, 0.8333, 0.1494], ["Ga", 0.5, 0.3333, 0.1494], ["Ga", 0.6667, 0.6667, 0.1494], ["Ga", 0.8333, 1.0, 0.1494], ["Ga", 0.6667, 0.1667, 0.1494], ["Ga", 0.8333, 0.5, 0.1494], ["Ga", 0.0, 0.8333, 0.1494], ["Ga", 1.0, 0.3333, 0.1494], ["N", 0.0, 0.5, 0.1617], ["N", 0.1667, 0.8333, 0.1617], ["N", 0.0, 0.0, 0.1617], ["N", 0.1667, 0.3333, 0.1617], ["N", 0.3333, 0.6667, 0.1617], ["N", 0.3333, 0.1667, 0.1617], ["N", 0.5, 0.5, 0.1617], ["N", 0.6667, 0.8333, 0.1617], ["N", 0.5, 0.0, 0.1617], ["N", 0.6667, 0.3333, 0.1617], ["N", 0.8333, 0.6667, 0.1617], ["N", 0.8333, 0.1667, 0.1617], ["Ga", 0.0, 0.5, 0.1992], ["Ga", 0.1667, 0.8333, 0.1992], ["Ga", 0.0, 0.0, 0.1992], ["Ga", 0.1667, 0.3333, 0.1992], ["Ga", 0.3333, 0.6667, 0.1992], ["Ga", 0.3333, 0.1667, 0.1992], ["Ga", 0.5, 0.5, 0.1992], ["Ga", 0.6667, 0.8333, 0.1992], ["Ga", 0.5, 0.0, 0.1992], ["Ga", 0.6667, 0.3333, 0.1992], ["Ga", 0.8333, 0.6667, 0.1992], ["Ga", 0.8333, 0.1667, 0.1992], ["N", 0.1667, 0.6667, 0.2115], ["N", 0.3333, 1.0, 0.2115], ["N", 0.1667, 0.1667, 0.2115], ["N", 0.3333, 0.5, 0.2115], ["N", 0.5, 0.8333, 0.2115], ["N", 0.5, 0.3333, 0.2115], ["N", 0.6667, 0.6667, 0.2115], ["N", 0.8333, 1.0, 0.2115], ["N", 0.6667, 0.1667, 0.2115], ["N", 0.8333, 0.5, 0.2115], ["N", 0.0, 0.8333, 0.2115], ["N", 1.0, 0.3333, 0.2115], ["H", 0.3333, 1.0, 0.231], ["H", 0.1667, 0.1667, 0.231], ["H", 0.3333, 0.5, 0.231], ["H", 0.5, 0.8333, 0.231], ["H", 0.6667, 0.6667, 0.231], ["H", 0.6667, 0.1667, 0.231], ["H", 0.8333, 0.5, 0.231], ["H", 0.0, 0.8333, 0.231], ["H", 1.0, 0.3333, 0.231], ["O", 0.9254, 0.4068, 0.6259], ["Ca", 0.3199, 0.0655, 0.8227], ["O", 0.9244, 0.9665, 0.6321], ["O", 0.9731, 0.1266, 0.8768], ["Ca", 0.4503, 0.2656, 0.878], ["O", 0.0552, 0.2415, 0.7386], ["Ba", 0.0665, 0.9604, 0.8823], ["O", 0.3592, 0.9477, 0.7928], ["Ca", 0.4175, 0.3393, 0.6449], ["O", 0.0085, 0.6703, 0.7751], ["O", 0.1335, 0.5589, 0.9151], ["O", 0.9617, 0.9833, 0.5731], ["Ba", 0.934, 0.1015, 0.8275], ["O", 0.3989, 0.9538, 0.6806], ["O", 0.6596, 0.0189, 0.6271], ["Ba", 0.2445, 0.708, 0.6997], ["Ca", 0.207, 0.2823, 0.7697], ["O", 0.5585, 0.2633, 0.6258], ["Ba", 0.709, 0.6955, 0.9314], ["Ba", 0.5502, 0.7117, 0.6645], ["O", 0.5172, 0.0617, 0.5739], ["O", 0.8652, 0.1776, 0.5757], ["O", 0.219, 0.4792, 0.7865], ["Ba", 0.3588, 0.6712, 0.946], ["O", 0.6586, 0.8939, 0.7791], ["Ba", 0.4535, 0.6479, 0.7584], ["Ca", 0.9005, 0.6514, 0.7326], ["Ca", 0.5458, 0.0969, 0.6531], ["Ba", 0.9378, 0.8687, 0.6799], ["O", 0.405, 0.8912, 0.7365], ["O", 0.5798, 0.5569, 0.632], ["O", 0.1987, 0.8085, 0.9642], ["O", 0.8246, 0.5606, 0.8358], ["Ba", 0.3366, 0.0908, 0.7131], ["O", 0.714, 0.3622, 0.5736], ["Ba", 0.7825, 0.4416, 0.6647], ["O", 0.5301, 0.1745, 0.8487], ["O", 0.5212, 0.0398, 0.9633], ["Ca", 0.3177, 0.4247, 0.8218], ["O", 0.6028, 0.4405, 0.9063], ["O", 0.7242, 0.1998, 0.679], ["O", 0.2587, 0.1281, 0.5728], ["Ba", 0.0679, 0.8894, 0.6004], ["O", 0.0548, 0.2883, 0.6781], ["Ba", 0.3233, 0.3247, 0.9303], ["O", 0.518, 0.8211, 0.9097], ["Ca", 0.474, 0.2354, 0.586], ["O", 0.1828, 0.8785, 0.8482], ["Ca", 0.8521, 0.1029, 0.658], ["Ca", 0.5779, 0.0543, 0.7676], ["Ba", 0.6574, 0.3365, 0.9454], ["O", 0.2368, 0.3263, 0.6232], ["O", 0.3872, 0.3316, 0.7435], ["O", 0.1999, 0.7834, 0.5729], ["Ca", 0.5598, 0.3953, 0.7723], ["Ca", 0.5578, 0.4985, 0.7134], ["O", 0.3387, 0.1773, 0.9645], ["Ba", 0.8363, 0.5057, 0.8815], ["Ca", 0.2358, 0.3465, 0.7068], ["O", 0.9374, 0.7275, 0.9071], ["Ba", 0.005, 0.5062, 0.5842], ["O", 0.5202, 0.525, 0.8024], ["O", 0.8609, 0.1448, 0.9648], ["O", 0.3159, 0.6438, 0.8508], ["O", 0.8445, 0.6629, 0.9645], ["O", 0.3078, 0.0975, 0.9066], ["Ba", 0.5394, 0.6531, 0.8699], ["Ba", 0.7184, 0.0939, 0.8749], ["Ca", 0.5968, 0.0012, 0.706], ["Ca", 0.982, 0.3343, 0.9396], ["O", 0.7589, 0.9406, 0.6909], ["O", 0.9825, 0.5091, 0.7189], ["O", 0.1974, 0.1871, 0.8099], ["Ca", 0.7285, 0.2154, 0.6025], ["Ca", 0.7169, 0.3263, 0.8248], ["Ba", 0.1172, 0.392, 0.8737], ["O", 0.9338, 0.4605, 0.9655], ["Ba", 0.8476, 0.984, 0.7423], ["O", 0.6762, 0.2835, 0.7836], ["Ba", 0.4174, 0.8596, 0.6034], ["O", 0.1725, 0.4064, 0.5702], ["O", 0.4105, 0.3123, 0.6864], ["Ba", 0.9569, 0.4064, 0.7658], ["O", 0.895, 0.3024, 0.8417], ["Ca", 0.91, 0.2833, 0.7091], ["O", 0.7717, 0.6254, 0.6925], ["O", 0.69, 0.8831, 0.8449], ["Ba", 0.0844, 0.6546, 0.8204], ["Ba", 0.2892, 0.7972, 0.8828], ["O", 0.4034, 0.5863, 0.7075], ["O", 0.6864, 0.5989, 0.7514], ["Ba", 0.7687, 0.6992, 0.8006], ["Ca", 0.1319, 0.4267, 0.6446], ["O", 0.5967, 0.8007, 0.5747], ["Ca", 0.1033, 0.2044, 0.591], ["O", 0.3449, 0.3883, 0.867], ["O", 0.7678, 0.2375, 0.9176], ["Ca", 0.0152, 0.657, 0.9405], ["O", 0.0897, 0.8758, 0.723], ["O", 0.5129, 0.4572, 0.5732], ["O", 0.315, 0.648, 0.6397], ["O", 0.8767, 0.6725, 0.5758], ["Ba", 0.4867, 0.8334, 0.8165], ["Ca", 0.3289, 0.0076, 0.9428], ["Ca", 0.2103, 0.8482, 0.7601], ["Ca", 0.7819, 0.9515, 0.5989], ["O", 0.6346, 0.8263, 0.9642], ["O", 0.181, 0.3826, 0.9628], ["Ca", 0.675, 0.0136, 0.9401], ["Ba", 0.3932, 0.5533, 0.5992], ["O", 0.5044, 0.5053, 0.9617], ["Ca", 0.6932, 0.5262, 0.5993], ["O", 0.7398, 0.1308, 0.7368]]}, "definitions": "The barrier for holes is the channel's valence edge less the insulator's, and that for electrons is the insulator's conduction edge less the channel's. By our own rule, the glass's valence edge passes over one filled level for every 20 anions, which in oxides usually puts it 0.2 to 0.7 eV under the highest, and with nitrogen can put it further. Its conduction edge passes over up to as many empty levels that are spread over fewer than ten atoms.", "run_times": ["r²SCAN and HSE06 on the channel's crystal (4 atoms): 11 s on 16 vCPUs (Intel Xeon).", "melt, quench and vibrations of the glass with PET-MAD, 6 runs (100 atoms): 891 to 988 s each on 4 vCPUs (Intel Xeon).", "r²SCAN relaxation of the glass in the DFT code, 6 runs (100 atoms): 299 to 728 s each on 16 vCPUs (AMD EPYC, Intel Xeon).", "levels of the glass in the DFT code, once with HSE06 and twice with dielectric-dependent PBE0, 6 runs (100 atoms): 329 to 608 s each on 16 vCPUs (AMD EPYC, Intel Xeon).", "melt and quench of the insulator on the channel with PET-MAD, 10 runs (281 atoms): 590 to 2,289 s each on 16 vCPUs (AMD EPYC, Intel Xeon).", "r²SCAN relaxation of the stack in the DFT code, 10 runs (371 atoms): 544 to 1,800 s each on 16 vCPUs (AMD EPYC, Intel Xeon)."]}